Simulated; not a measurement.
{"material": "amorphous Ta₆₄Nb₂₇Si₉ oxide", "nominal_atomic_percent": {"Nb": 7.81, "O": 71.06, "Si": 2.6, "Ta": 18.52}, "how_its_cells_were_made": "The learned potential PET-MAD-S 1.6 cooled 6 melts of about 99 atoms (starting temperature 4200 to 4400 K) at 93 to 97 K/ps, with its pressure corrected to DFT's, to 45% of their starting temperature, and then to 300 K in a few ps. VASP, in r²SCAN+rVV10 without spin, then relaxed each glass's atoms and volume at 0 K. Springs kept the hot anions from pairing. So fast a quench leaves more disorder than a real glass has, and the composition may really crystallise or unmix.", "cell": "Number 5 of 6. One cell's values scatter about the glass's.", "atoms_in_the_cell": {"Nb": 8, "O": 71, "Si": 3, "Ta": 18}, "structure": {"method": "A learned potential's quench, last relaxed in r²SCAN+rVV10 by our DFT code.", "cubic_cell_side_angstrom": 11.113, "positions_angstrom": {"Nb": [[1.92, 0.97, 4.46], [2.67, 3.27, 7.27], [4.99, 0.89, 3.02], [8.65, 7.36, 4.42], [10.74, 10.06, 4.96], [5.68, 5.89, 0.46], [7.02, 8.79, 9.15], [0.78, 10.08, 1.41]], "O": [[4.61, 0.24, 1.41], [4.48, 3.24, 7.7], [7.07, 4.72, 0.97], [2.08, 3.76, 8.95], [8.86, 8.2, 8.75], [1.65, 1.71, 2.79], [0.06, 1.0, 5.21], [2.65, 0.6, 7.93], [4.95, 5.08, 4.19], [9.36, 6.92, 0.65], [10.28, 3.51, 4.78], [1.0, 6.45, 10.81], [4.22, 9.86, 6.9], [8.08, 8.32, 2.8], [2.11, 7.87, 5.82], [2.34, 9.45, 9.55], [5.19, 3.51, 10.24], [4.51, 7.37, 5.77], [0.86, 10.31, 3.24], [6.18, 2.19, 1.49], [4.24, 8.85, 3.78], [3.23, 6.43, 3.02], [5.27, 9.59, 9.36], [6.1, 1.0, 9.73], [5.84, 6.96, 2.09], [8.31, 10.83, 1.62], [8.56, 1.4, 6.44], [10.84, 0.82, 1.15], [1.84, 8.65, 0.9], [0.81, 2.01, 10.1], [6.42, 7.85, 7.6], [8.99, 1.01, 9.23], [0.15, 7.82, 7.71], [7.23, 3.09, 8.38], [4.37, 4.78, 1.35], [0.4, 6.0, 5.42], [6.64, 0.2, 3.64], [4.31, 2.61, 3.35], [2.55, 4.95, 6.55], [3.21, 2.48, 0.68], [10.03, 9.76, 6.68], [10.36, 8.38, 4.31], [2.54, 2.3, 5.51], [11.02, 10.7, 9.9], [1.81, 4.27, 3.7], [8.98, 7.42, 6.29], [8.2, 9.9, 10.56], [6.1, 5.81, 9.68], [9.17, 5.75, 3.95], [8.71, 2.08, 0.26], [1.66, 10.3, 5.51], [2.62, 6.95, 8.57], [0.91, 3.96, 1.06], [0.25, 6.19, 2.44], [6.74, 7.08, 4.94], [9.6, 4.26, 1.89], [10.22, 9.38, 0.89], [8.39, 2.0, 3.08], [10.19, 4.41, 10.36], [3.68, 0.09, 4.28], [0.34, 5.32, 8.08], [6.0, 5.4, 6.96], [4.03, 7.04, 11.01], [0.69, 2.44, 7.32], [7.43, 10.34, 8.09], [1.98, 0.14, 0.45], [5.7, 0.97, 7.23], [9.66, 3.48, 7.72], [9.19, 10.78, 4.13], [6.94, 7.86, 11.01], [3.69, 0.79, 9.98]], "Si": [[9.76, 8.29, 7.43], [5.94, 6.91, 6.41], [8.17, 0.38, 3.09]], "Ta": [[1.37, 2.2, 0.88], [3.63, 4.43, 3.06], [4.98, 1.85, 11.09], [5.86, 4.28, 8.53], [3.33, 9.23, 5.43], [2.44, 7.64, 10.38], [9.45, 0.25, 10.93], [8.43, 8.54, 0.96], [0.08, 5.04, 3.94], [1.74, 0.13, 9.58], [8.11, 3.16, 1.58], [4.6, 11.11, 8.4], [10.75, 5.57, 0.71], [4.83, 7.04, 3.68], [0.06, 3.7, 8.91], [10.17, 2.4, 6.24], [1.47, 6.58, 7.1], [7.51, 1.13, 8.03]]}}, "density": {"method": "The volume that VASP's r²SCAN+rVV10 gave after the learned potential's quench.", "known_error": "It was 4% from the measured density (root mean square) in 45 oxide glasses and dense films.", "g_per_cm3": 6.32}, "thermal_conductivity": {"method": "Calculated by the harmonic theory of Allen and Feldman, in r²SCAN+rVV10 without spin, by our plane-wave PAW DFT code. That relaxed the cell's atoms again at its volume, to 0.003 eV/Å, and found its force constants by perturbation theory, at 500 eV and Γ. They were interpolated to 4×4×4 wavevectors, with the long-ranged forces of the Born charges. A mode's diffusivity sums its couplings to the others by the heat flux, and we gave that sum's delta function a Gaussian's standard deviation of 1.2 meV, which is four spacings of the lower half of the modes. The modes have Bose–Einstein statistics, and the structure is frozen at every temperature. Anharmonicity, the long free paths of sound waves, any electrons' heat and a film's interfaces are left out.", "known_error": "It usually reads low, and it failed its check on films. For about 55 bulk oxide glasses at room temperature, it gave a median 0.8 of the measured value, and 0.65 to 1.1 for eight in ten. About a quarter of those were measured as diffusivities, which we multiplied by our own heat capacities. For 19 oxide and nitride films the median was 0.8 too, but that range was 0.5 to 1.6, and it predicted the changes between one laboratory's films no better than assuming none. In–Zn and In–Ga–Zn oxides read 0.45 to 0.75, and no oxide of Hf or Zr could be checked. Other temperatures are nearly unchecked, and the cold values can be much lower still, as Si₃N₄'s was at 100 K.", "at_300_k_w_per_m_k": 0.69, "along_x_y_and_z_at_300_k_w_per_m_k": [0.696, 0.718, 0.657], "by_temperature_w_per_m_k": {"100 K": 0.352, "150 K": 0.478, "200 K": 0.569, "250 K": 0.638, "300 K": 0.69, "400 K": 0.761, "500 K": 0.803, "600 K": 0.83}}, "dielectric_response": {"method": "Perturbation theory in r²SCAN+rVV10 by our DFT code, on a shifted 2×2×2 mesh, with the ions' part from the harmonic modes at Γ. One soft mode can dominate that part in a cell.", "known_error": "These weren't themselves checked against measurements. In 356 oxide cells both constants were a median 2% above those of a method in VASP, whose static constant erred by about 25% against measured oxides. That one was 1.6 to 1.8 times too high for five of nine films with much La or Zr, and only 0.4 to 0.6 of the four highest measured constants, those of Nb₂O₅, SrTa₂O₆, LaLuO₃ and a bismuth borate.", "electronic_dielectric_constant": 4.26, "static_dielectric_constant": 19.5, "mean_born_charges_e": {"Nb": 6.02, "O": -2.43, "Si": 4.22, "Ta": 6.21}}, "run_times": ["r²SCAN+rVV10 relaxation, perturbation theory with a field and Allen–Feldman sums in our DFT code (100 atoms): 511 s on 16 vCPUs (AMD EPYC)."]}